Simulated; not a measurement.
{"property": "hyperfine couplings of a paramagnetic defect, as ESR and ENDOR would see them", "host": "wurtzite ZnO", "formula": "ZnO", "defect": "Rh on a site of Zn", "symbol": "Rh_Zn", "charge": 0, "spin_S": "3/2", "method": "Every coupling is calculated by DFT, and not measured, in the plane-wave PAW program VASP 6.6.1 (a patched build), with the tensors as in Szász, Hornos, Marsman and Gali (Phys. Rev. B 88, 075202). Each is under its method's name: the screened hybrid HSE06; DD-PBE0, an unscreened hybrid with a share of 1/ε∞ = 0.229 of exact exchange (with ε∞ from r²SCAN in our DFT code); the meta-GGA r²SCAN; or the GGA PBEsol. With less exact exchange a trapped carrier tends to spread further. The cell has 140 sites, on r²SCAN's lattice from our DFT code, with one mean-value k-point, a cutoff of 400 eV and the PAW files O, Rh_sv_GW and Zn_GW. The starting structure and the spin came from an earlier search over sites, shapes and spins, in r²SCAN and HSE06 in our DFT code. HSE06 relaxed it at that spin, aiming at forces under 0.05 eV/Å. Each method was then made self-consistent at that one structure and spin, from HSE06's orbitals. To show the one k-point's error, which is probably smaller in the hybrids, PBEsol was also run on a 2×2×2 Monkhorst–Pack mesh. The contact term includes VASP's perturbative term for the core's polarisation at O and Rh, which VASP finds with a GGA's potential in every method. It leaves out the frozen core's polarisation at Zn. No zero-field splitting is given, since this method can't give one for spins on heavier atoms or on separate anions. The calculation is scalar-relativistic, with no spin–orbit coupling, and so has no g shift and no orbital term. It has no vibrations either. Nuclear spins, moments and abundances are from EasySpin's table, after Stone (IAEA INDC(NDS)-0658 and 0650). For Zn the quadrupole moment is from Stone's later table (INDC(NDS)-0833).", "lab_check": "For transition-metal guests' own nuclei, the method missed its check against 28 measured couplings: HSE06's median error in a coupling's size was 39%, with 8 within 30%. DD-PBE0's was 39%, r²SCAN's 51% and PBEsol's 48%. Even the 16 d³ and d⁵ ions of V to Fe, which have little orbital moment, were all too small in size in HSE06, by 30 to 57%. The 5 d⁷ and d⁸ ions of Co, Ni and Cu, whose orbital term is left out, were all too large, by 15 to 216%. For nuclei other than transition-metal guests' own, the method passed its check against 73 measured couplings of 45 centres: HSE06's median error in a coupling's size was 7%, with 65 within 30%. DD-PBE0's was 7%, r²SCAN's 10% and PBEsol's 19%. HSE06's median error in 16 measured quadrupole couplings' sizes was 8%, and 58 of 71 centres had the point group of their source's model. Signs weren't checked, and many of the measured values were read from abstracts or from others' tables. Another 8 measured centres have no finished calculation.", "known_error": "In tests in HSE06 on a few centres, the largest coupling of the atom with the most spin changed by up to 7% in a cell twice as large (5 centres, in SiC, AlN, Si₃N₄ and HfO₂), by up to 3% with a higher cutoff and finer grids (9 centres), and by under 1% when relaxed further (10). In the first two of those tests, weaker couplings changed by up to 11% and 6%. All of those were at the Γ point. For five more centres in smaller cells of InGaZnO₄, In₂O₃ and ZnO, three of them at a mean-value point, the higher cutoff and finer grids changed none by over 4%. In narrower gaps the spin reaches further, and the errors are larger: for Se⁺ in Si, in PBEsol, 512 sites on a mesh changed the nearest Si's coupling by about 20%, and a weaker one by over a factor of two. Each PAW file was tested on a few small radicals or free ions, against all-electron X2C in PySCF in the same functional, with the coupling's operator by our own code. Each isotope below has VASP's error in a for the worst test with s-like spin, and for the worst with pure p or d spin, whose a comes from polarisation alone, where there was such a test. Those errors are percentages of the all-electron HSE06 value, and a positive one lies on the side away from zero. With p or d spin, much of r²SCAN's and PBEsol's difference from HSE06 in a is this error in the core's treatment, so b and the atoms' spins compare the functionals more fairly. The field gradients weren't tested in that way. Quadrupole couplings of B, Zn, Ga, Ge and In may be somewhat off. Searching 47 defects again, with three times the random moves, found a state that was over 0.1 eV lower at 5 of their 154 stable charges (3%), all in oxides.", "definitions": "Couplings are for H = S·A·I, with the state's whole spin S, and include the sign of the isotope's magnetic moment. The isotropic part a is the contact term. The axial part b is half of the dipolar principal value of largest size, so an axial tensor has a + 2b along its axis and a − b across it. At g = 2, 28.0 MHz splits a line by 1 mT. Vzz is the electric field gradient's principal value of largest size, and η is |Vxx − Vyy|/|Vzz|. In the methods other than HSE06, b and Vzz are from the principal values whose axes lie nearest to HSE06's. An atom's spin is the net spin, in electrons, of all the space that is nearer to it than to any other atom, so a vacancy's is shared among its neighbours. The parts by angular momentum are those within its PAW sphere, which misses much of a diffuse orbital and can take in some of a neighbour's. Places are in Å from the defect's middle. They and the axes are in the Cartesian frame of the primitive cell below. A small v is a vacancy.", "notes": ["Spin lies in the d shell of Rh. Except in high-spin d⁵ and octahedral d³, the missing orbital term can change its couplings by up to a factor of three, or even their sign."], "structure_in_HSE06": {"in_words": "One Rh lies on a 4-fold site of Zn, with 4 O at 2.11 to 2.14 Å.", "atoms_as_element_x_y_z_spin": ["Rh 0.00 0.00 0.00 2.35", "O 0.00 2.01 -0.66 0.14", "O 1.74 -1.01 -0.66 0.14", "O -1.74 -1.01 -0.66 0.14", "O 0.00 -0.01 2.14 0.13"]}, "spin_on_all_atoms_by_element": {"HSE06": {"O": 0.6, "Rh": 2.35, "Zn": 0.05}, "DD-PBE0": {"O": 0.61, "Rh": 2.34, "Zn": 0.05}, "r²SCAN": {"O": 0.67, "Rh": 2.26, "Zn": 0.07}, "PBEsol": {"O": 0.75, "Rh": 2.13, "Zn": 0.12}, "PBEsol on the mesh": {"O": 0.76, "Rh": 2.12, "Zn": 0.12}}, "isotopes": {"¹⁰³Rh": {"I": "1/2", "γ/2π_MHz/T": -1.348, "natural_abundance_percent": 100.0, "tests_on_radicals": {"with pure d spin": {"all_electron_a_in_HSE06_MHz": 95.3, "VASP's_error_percent": {"HSE06": 2, "r²SCAN": 7, "PBEsol": 1}}}}, "¹⁷O": {"I": "5/2", "γ/2π_MHz/T": -5.774, "Q_barn": -0.0256, "natural_abundance_percent": 0.038, "tests_on_radicals": {"with s-like spin": {"all_electron_a_in_HSE06_MHz": -275, "VASP's_error_percent": {"HSE06": 3, "r²SCAN": 15, "PBEsol": 6}}, "with pure p spin": {"all_electron_a_in_HSE06_MHz": -58.8, "VASP's_error_percent": {"HSE06": 5, "r²SCAN": 69, "PBEsol": 19}}, "VASP's_error_in_b_in_HSE06_percent": 2}}, "⁶⁷Zn": {"I": "5/2", "γ/2π_MHz/T": 2.669, "Q_barn": 0.122, "natural_abundance_percent": 4.1, "tests_on_radicals": {"with s-like spin": {"all_electron_a_in_HSE06_MHz": 577, "VASP's_error_percent": {"HSE06": -2, "r²SCAN": -1, "PBEsol": 0}}, "VASP's_error_in_b_in_HSE06_percent": 3}}}, "about_the_shells": "No symmetry was imposed on the runs. The approximate point group has those of the crystal's operations that keep the nearby atoms within 0.07 Å (0.2 Å in a flexible network, if its bonds match), and the main spins and their couplings within 15%, in HSE06 or on a mesh if one was run. Spins and tensors are averaged over it, since the supercell and its k-point often have less symmetry than the defect. Where they split like nuclei by more than that, the group found is too low. A shell is the nuclei of one element that lie about as far from the defect's middle and whose principal values match within about 5% of the largest, by symmetry or by chance. Its values are their mean, and its place, neighbours and axis are those of one of them. Only the defect's own atoms, those with the most spin and the most strongly coupled are given, and none that lies nearly as close to the defect's image in the next cell. The values are for one frozen structure, whose spin can be gathered on fewer atoms than ESR finds. A real centre that hops or tunnels between like distortions shows their average, and one on another of the host's sites may differ.", "approximate_point_group": "C3v", "shells": [{"nucleus": "¹⁰³Rh", "count": 1, "role": "the defect's own and the one with the most spin in HSE06", "place_Å": "0.00 0.00 0.00", "neighbours": "4 O at 2.11 to 2.14 Å", "spin_on_each_atom": {"HSE06": 2.35, "DD-PBE0": 2.339, "r²SCAN": 2.261, "PBEsol": 2.128, "PBEsol on the mesh": 2.125}, "spin_in_its_sphere_in_HSE06": {"s": 0.003, "p": 0.035, "d": 2.152, "f": 0.001}, "isotropic_a_MHz": {"HSE06": 58.3, "DD-PBE0": 58.3, "r²SCAN": 67.3, "PBEsol": 32.1, "PBEsol on the mesh": 32.0}, "core's_part_of_a_in_HSE06_MHz": 14.4, "axial_b_MHz": {"HSE06": 0.89, "DD-PBE0": 0.89, "r²SCAN": 0.81, "PBEsol": 0.85, "PBEsol on the mesh": 0.84}, "principal_values_in_HSE06_MHz": [60.1, 57.4, 57.4], "axis_of_b_in_HSE06": "0.00 0.00 1.00"}, {"nucleus": "¹⁷O", "count": 1, "place_Å": "0.00 -0.01 2.14", "from_the_nearest_atom_with_the_most_spin_Å": 2.14, "neighbours": "3 Zn at 1.96 Å and 1 Rh at 2.14 Å", "spin_on_each_atom": {"HSE06": 0.133, "DD-PBE0": 0.134, "r²SCAN": 0.144, "PBEsol": 0.158, "PBEsol on the mesh": 0.158}, "spin_in_its_sphere_in_HSE06": {"s": 0.008, "p": 0.097}, "isotropic_a_MHz": {"HSE06": -20.4, "DD-PBE0": -20.2, "r²SCAN": -23.6, "PBEsol": -19.2, "PBEsol on the mesh": -19.3}, "core's_part_of_a_in_HSE06_MHz": 5.44, "axial_b_MHz": {"HSE06": -4.69, "DD-PBE0": -4.72, "r²SCAN": -5.07, "PBEsol": -5.18, "PBEsol on the mesh": -5.19}, "principal_values_in_HSE06_MHz": [-29.8, -15.7, -15.7], "axis_of_b_in_HSE06": "0.00 0.00 1.00", "quadrupole_coupling_eQVzz/h_MHz": {"HSE06": -0.26, "DD-PBE0": -0.26, "r²SCAN": -0.29, "PBEsol": -0.56, "PBEsol on the mesh": -0.56}, "η_in_HSE06": 0.0}, {"nucleus": "¹⁷O", "count": 3, "place_Å": "-1.74 -1.01 -0.66", "from_the_nearest_atom_with_the_most_spin_Å": 2.12, "neighbours": "3 Zn at 1.96 Å and 1 Rh at 2.12 Å", "spin_on_each_atom": {"HSE06": 0.144, "DD-PBE0": 0.146, "r²SCAN": 0.157, "PBEsol": 0.17, "PBEsol on the mesh": 0.17}, "spin_in_its_sphere_in_HSE06": {"s": 0.008, "p": 0.109}, "isotropic_a_MHz": {"HSE06": -20.3, "DD-PBE0": -20.1, "r²SCAN": -23.5, "PBEsol": -18.2, "PBEsol on the mesh": -18.2}, "core's_part_of_a_in_HSE06_MHz": 6.13, "axial_b_MHz": {"HSE06": -4.59, "DD-PBE0": -4.63, "r²SCAN": -5.0, "PBEsol": -5.03, "PBEsol on the mesh": -5.03}, "principal_values_in_HSE06_MHz": [-29.5, -16.2, -15.2], "axis_of_b_in_HSE06": "0.82 0.48 0.31", "quadrupole_coupling_eQVzz/h_MHz": {"HSE06": -0.36, "DD-PBE0": -0.36, "r²SCAN": -0.42, "PBEsol": -0.65, "PBEsol on the mesh": -0.66}, "η_in_HSE06": 0.73}, {"nucleus": "¹⁷O", "count": 1, "place_Å": "0.00 -0.01 -3.21", "from_the_nearest_atom_with_the_most_spin_Å": 3.21, "neighbours": "4 Zn at 1.97 to 1.99 Å", "spin_on_each_atom": {"HSE06": 0.009, "DD-PBE0": 0.01, "r²SCAN": 0.009, "PBEsol": 0.011, "PBEsol on the mesh": 0.011}, "spin_in_its_sphere_in_HSE06": {"s": 0.001, "p": 0.004}, "isotropic_a_MHz": {"HSE06": -1.78, "DD-PBE0": -1.82, "r²SCAN": -2.11, "PBEsol": -2.66, "PBEsol on the mesh": -2.74}, "core's_part_of_a_in_HSE06_MHz": 0.19, "axial_b_MHz": {"HSE06": -0.57, "DD-PBE0": -0.57, "r²SCAN": -0.59, "PBEsol": -0.55, "PBEsol on the mesh": -0.55}, "principal_values_in_HSE06_MHz": [-2.92, -1.22, -1.22], "axis_of_b_in_HSE06": "0.00 0.00 1.00", "quadrupole_coupling_eQVzz/h_MHz": {"HSE06": 0.12, "DD-PBE0": 0.13, "r²SCAN": 0.16, "PBEsol": 0.2, "PBEsol on the mesh": 0.19}}, {"nucleus": "¹⁷O", "count": 6, "place_Å": "-3.25 -3.76 -0.62", "from_the_nearest_atom_with_the_most_spin_Å": 5.01, "neighbours": "4 Zn at 1.96 to 1.98 Å", "spin_on_each_atom": {"HSE06": 0.003, "DD-PBE0": 0.003, "r²SCAN": 0.004, "PBEsol": 0.005, "PBEsol on the mesh": 0.005}, "spin_in_its_sphere_in_HSE06": {"p": 0.002}, "isotropic_a_MHz": {"HSE06": -0.91, "DD-PBE0": -0.94, "r²SCAN": -1.36, "PBEsol": -1.9, "PBEsol on the mesh": -1.87}, "core's_part_of_a_in_HSE06_MHz": 0.09, "axial_b_MHz": {"HSE06": -0.21, "DD-PBE0": -0.21, "r²SCAN": -0.25, "PBEsol": -0.28, "PBEsol on the mesh": -0.29}, "principal_values_in_HSE06_MHz": [-1.33, -0.72, -0.7], "axis_of_b_in_HSE06": "0.61 0.78 0.10", "quadrupole_coupling_eQVzz/h_MHz": {"HSE06": 0.19, "DD-PBE0": 0.18, "r²SCAN": 0.17, "PBEsol": 0.13, "PBEsol on the mesh": 0.13}, "η_in_HSE06": 0.93}, {"nucleus": "⁶⁷Zn", "count": 3, "place_Å": "-1.64 -0.95 -2.63", "from_the_nearest_atom_with_the_most_spin_Å": 3.24, "neighbours": "4 O at 1.96 to 1.98 Å", "spin_on_each_atom": {"HSE06": 0.002, "DD-PBE0": 0.003, "r²SCAN": 0.003, "PBEsol": 0.006, "PBEsol on the mesh": 0.006}, "spin_in_its_sphere_in_HSE06": {"s": -0.001, "d": 0.002}, "isotropic_a_MHz": {"HSE06": -1.02, "DD-PBE0": -0.99, "r²SCAN": -1.08, "PBEsol": -0.59, "PBEsol on the mesh": -0.58}, "axial_b_MHz": {"HSE06": -0.13, "DD-PBE0": -0.13, "r²SCAN": -0.15, "PBEsol": -0.18, "PBEsol on the mesh": -0.18}, "principal_values_in_HSE06_MHz": [-1.27, -0.94, -0.83], "axis_of_b_in_HSE06": "-0.50 0.87 0.00", "quadrupole_coupling_eQVzz/h_MHz": {"HSE06": 2.57, "DD-PBE0": 2.57, "r²SCAN": 2.57, "PBEsol": 2.68, "PBEsol on the mesh": 2.7}, "η_in_HSE06": 0.36}, {"nucleus": "¹⁷O", "count": 3, "place_Å": "-1.63 -0.95 4.62", "from_the_nearest_atom_with_the_most_spin_Å": 4.99, "neighbours": "4 Zn at 1.96 to 1.98 Å", "spin_on_each_atom": {"HSE06": 0.002, "DD-PBE0": 0.002, "r²SCAN": 0.003, "PBEsol": 0.004, "PBEsol on the mesh": 0.004}, "spin_in_its_sphere_in_HSE06": {"p": 0.002}, "isotropic_a_MHz": {"HSE06": -0.83, "DD-PBE0": -0.86, "r²SCAN": -1.24, "PBEsol": -1.8, "PBEsol on the mesh": -1.86}, "core's_part_of_a_in_HSE06_MHz": 0.08, "axial_b_MHz": {"HSE06": -0.2, "DD-PBE0": -0.2, "r²SCAN": -0.23, "PBEsol": -0.26, "PBEsol on the mesh": -0.26}, "principal_values_in_HSE06_MHz": [-1.22, -0.64, -0.64], "axis_of_b_in_HSE06": "-0.47 -0.27 0.84", "quadrupole_coupling_eQVzz/h_MHz": {"HSE06": 0.25, "DD-PBE0": 0.25, "r²SCAN": 0.24, "PBEsol": 0.22, "PBEsol on the mesh": 0.22}, "η_in_HSE06": 0.01}, {"nucleus": "⁶⁷Zn", "count": 6, "place_Å": "1.64 2.83 0.02", "from_the_nearest_atom_with_the_most_spin_Å": 3.27, "neighbours": "4 O at 1.96 to 1.98 Å", "spin_on_each_atom": {"HSE06": 0.005, "DD-PBE0": 0.005, "r²SCAN": 0.007, "PBEsol": 0.01, "PBEsol on the mesh": 0.01}, "spin_in_its_sphere_in_HSE06": {"s": -0.001, "d": 0.003}, "isotropic_a_MHz": {"HSE06": -0.84, "DD-PBE0": -0.79, "r²SCAN": -0.83, "PBEsol": -0.1, "PBEsol on the mesh": -0.12}, "axial_b_MHz": {"HSE06": -0.19, "DD-PBE0": -0.19, "r²SCAN": -0.24, "PBEsol": -0.29, "PBEsol on the mesh": -0.29}, "principal_values_in_HSE06_MHz": [-1.21, -0.72, -0.58], "axis_of_b_in_HSE06": "-0.49 0.28 0.83", "quadrupole_coupling_eQVzz/h_MHz": {"HSE06": -2.31, "DD-PBE0": -2.31, "r²SCAN": -2.23, "PBEsol": -2.2, "PBEsol on the mesh": -2.21}, "η_in_HSE06": 0.1}], "agreement_between_methods": {"about": "Each is against HSE06. The overlap is 1 − Σ|s − s′|/Σ(|s| + |s′|) over all atoms, and is 1 where their spins are the same. The counts and the mean are over the shells above that have a principal value of 5 MHz or more in HSE06, and the mean is of the changes' sizes, in the principal value whose axis lies nearest to that of HSE06's largest. DD-PBE0 has nearly HSE06's share of exact exchange in this host, so their agreement is little test.", "DD-PBE0": {"overlap_of_the_atoms'_spins": 1.0, "shells_with_the_same_sign_of_a": "3 of 3", "same_strongest_shell": true, "mean_change_in_the_largest_principal_value_percent": 0}, "r²SCAN": {"overlap_of_the_atoms'_spins": 0.97, "shells_with_the_same_sign_of_a": "3 of 3", "same_strongest_shell": true, "mean_change_in_the_largest_principal_value_percent": 14}, "PBEsol": {"overlap_of_the_atoms'_spins": 0.93, "shells_with_the_same_sign_of_a": "3 of 3", "same_strongest_shell": true, "mean_change_in_the_largest_principal_value_percent": 16}}, "host_crystal": {"space_group": "P6_3mc", "primitive_cell_Å": ["3.2354 0.0000 0.0000", "-1.6177 2.8020 0.0000", "0.0000 0.0000 5.2115"], "supercell_matrix": [[2, 4, -1], [1, -3, -1], [-4, -3, -1]], "nearest_image_Å": 12.4}, "run_times": ["a rough start in PBEsol or PBEsol+U, an HSE06 relaxation, and the couplings in HSE06 and then in the three other methods, and in PBEsol on a mesh, in VASP (140 atoms): 14,620 s on 32 vCPUs (Intel Xeon)."]}